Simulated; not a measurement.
{"formula": "TiCoSn", "space_group": "F-43m", "property": "relaxed structure and ground state", "method": {"name": "vdW-DF3-opt2", "program": "VASP 6.6.1", "in_general": "The crystal is relaxed with density functional theory in VASP, a plane-wave PAW code, using vdW-DF3-opt2, a nonlocal van der Waals functional, with spin. DFT starts from a learned potential's guess (PET-MAD or PET-OMat) where that lies near the starting structure, and from the starting structure too where the guess goes far. A few collinear magnetic orders are tried wherever a moment survives, and the relaxation keeps the starting symmetry unless such an order lowers it. All this is at 0 K, for perfectly ordered crystals, without zero-point energy, spin–orbit coupling or a Hubbard U. VASP gives the energies, forces and stresses, and our own optimiser moves the atoms and the cell, with the stress corrected for the finite cutoff."}, "values": {"volume_Å3_per_atom": 17.14, "density_g_per_cm3": 7.28, "formation_energy_eV_per_atom": -0.342, "band_gap_eV": 0.0, "magnetic_order": "none"}, "structure": {"cell": {"a": 5.903}, "sites": [["Ti", "4a", 0, 0, 0], ["Co", "4c", 0.25, 0.25, 0.25], ["Sn", "4b", 0.5, 0.5, 0.5]], "relaxed_in": "vdW-DF3-opt2", "starting_structure": "a calculated one from the Materials Project", "before_relaxation": {"space_group": "F-43m", "cell": {"a": 5.951}, "sites": [["Ti", "4a", 0, 0, 0], ["Co", "4c", 0.25, 0.25, 0.25], ["Sn", "4b", 0.5, 0.5, 0.5]]}}, "notes_on_the_results": {"notes": ["Relaxed TiCoSn: space group F-43m, 3 atoms in the primitive cell, 17.14 Å³ per atom, 7.28 g/cm³", "Neighbours: Ti has 4 Co at 2.56 Å and 6 Sn at 2.95 Å. Co has 4 Ti at 2.56 Å and 4 Sn at 2.56 Å. Sn has 4 Co at 2.56 Å and 6 Ti at 2.95 Å.", "Formation energy: −0.342 eV per atom, from ω-Ti (space group P6/mmm; vdW-DF3-opt2 puts this form 12 meV per atom lower than hcp Ti), ferromagnetic hcp Co (space group P6_3/mmc) and white Sn (space group I4_1/amd; vdW-DF3-opt2 puts this form 13 meV per atom lower than grey Sn).", "Magnetism: no moments.", "This is the lowest state found from seven collinear starts. On the structure relaxed from parallel spins, rougher runs with fewer k-points give the states these energies in meV per Ti or Co atom: parallel (0.2 μB on Ti and 0.3 μB on Co), −2.3; no moments, 0. The differences below zero are too small for those runs to tell, and weren't followed up.", "Band gap (vdW-DF3-opt2): none, so it is a metal. The density of states at the Fermi level, averaged over about 0.1 eV, is 2.21 per eV per atom."]}, "run_times": {"this_calculation": ["The learned potential PET-OMat, first guess at the structure, which DFT may not use (3 atoms): 9 s on 4 vCPUs (AMD EPYC).", "VASP, vdW-DF3-opt2 single point, 13 runs (light settings): from 18 s (3 atoms, 432 k-points) to 5.4 min (12 atoms, 108 k-points, spin-polarised) on 16 vCPUs, summing to 18 min.", "The learned potential PET-OMat, finite-difference Hessian to precondition DFT's relaxation, 7 runs (3 atoms): 9 to 13 s each on 4 vCPUs (AMD EPYC), summing to 70 s.", "VASP, vdW-DF3-opt2 relaxation, 7 runs (3 atoms): from 1.9 min (7×7×7 k-mesh, spin-polarised, 2 steps) to 5.6 min (13×13×13 k-mesh, spin-polarised, 5 steps) on 16 vCPUs, summing to 27 min.", "VASP, vdW-DF3-opt2 single point with band energies (3 atoms, 1,024 k-points, bands at 96 k-points): 38 s on 16 vCPUs (AMD EPYC).", "Together these used 12 vCPU-hours."]}}